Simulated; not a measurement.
{"formula": "K2NpPuSe4", "space_group": "P2/m", "property": "relaxed structure and formation energy", "method": {"name": "r²SCAN+rVV10", "program": "dft", "known_error": "On compounds of Pa to Cm in our tests, with or without rVV10, it missed over 50 measured formation enthalpies by 0.07 to 0.08 eV per atom and 147 volumes by 2.2% on average."}, "notes": ["A learned potential took the relaxation's first steps, and DFT finished it. No distortion of lower symmetry was looked for, except any that an order of spins or orbitals brings, so the crystal may be unstable against one.", "The values with spin–orbit coupling rest on a further run, with no atom moved and the spins started along c. All the others leave it out. With Pa to Cm we haven't tested the coupling's effect on the formation energy against measurement, and it can differ much between functionals and between programs.", "The hull is built from a list of measured and predicted phases of these elements, in the same method. Most of those were relaxed by a learned potential and then loosely by DFT, which in a few left the potential's cell as it was.", "In our tests the cohesive energies of Th to Cm missed by up to 1 eV per atom.", "The density takes Pu's mass number as 244.", "A label such as K1 counts that element's sites, in the structure's order.", "The formation energy is relative to bcc K, α-Np, distorted δ-Pu (not its usual form, antiferromagnetic in r²SCAN+rVV10, unlike the real metal) and trigonal Se.", "Our list of phases has no other structure of this formula, so none was compared.", "A partly filled 5f shell has several states in r²SCAN, and a calculation can end in one that is up to 0.1 eV per atom above the lowest, with another gap and another ranking of the magnetic orders.", "The moments on neptunium and plutonium are the spins alone, without the orbital moment, which opposes the spin and is usually as large or larger. The real moments on neptunium and plutonium, and their order, may be quite different, or they may vanish. With five 5f electrons plutonium's real moment is about 1 μB at most, and with six it is zero, so a larger spin here doesn't mean a larger real moment.", "Neptunium and plutonium have no stable isotopes, so this crystal is radioactive.", "r²SCAN+rVV10 can choose the wrong magnetic order, or give one to a crystal that really has none."], "structure": {"cell": {"a": 7.416, "b": 4.319, "c": 7.928, "beta": 108.34}, "sites": [["K", "1a", 0, 0, 0], ["K", "1e", 0.5, 0.5, 0], ["Np", "1f", 0, 0.5, 0.5], ["Pu", "1g", 0.5, 0, 0.5], ["Se", "2m", 0.2377, 0, 0.7115], ["Se", "2n", 0.2636, 0.5, 0.2892]], "relaxed_in": "r²SCAN+rVV10", "before_relaxation": {"source": "a calculated one from the Alexandria database", "space_group": "P2/m", "cell": {"a": 7.401, "b": 4.272, "c": 8.031, "beta": 107.88}, "sites": [["K", "1a", 0, 0, 0], ["K", "1e", 0.5, 0.5, 0], ["Np", "1f", 0, 0.5, 0.5], ["Pu", "1g", 0.5, 0, 0.5], ["Se", "2m", 0.2318, 0, 0.7047], ["Se", "2n", 0.2618, 0.5, 0.2952]]}}, "values": {"formation_energy_eV_per_atom": -1.828, "energy_above_hull_meV_per_atom": 0, "cohesive_energy_eV_per_atom": 4.49, "band_gap_eV": 0.29, "gap_is_direct": false, "least_direct_gap_eV": 0.49, "density_g_per_cm3": 6.03, "volume_Å3_per_atom": 30.13, "magnetic_order": "ferromagnetic", "kind_of_order_is_decided_in_this_method": true, "net_moment_μB_per_formula_unit": 9.0, "formation_energy_with_spin_orbit_eV_per_atom": -1.792, "band_gap_with_spin_orbit_eV": 0.28, "dimensions_of_bonding": 3, "is_polar": false, "nearest_neighbours_Å": {"Pu–Se": 2.94, "Np–Se": 2.95, "K–Se": 3.3}, "neighbours": {"K1": "6 Se at 3.30 Å [KSe₆ octahedron, angles 81 to 99°]", "K2": "6 Se at 3.30 Å [KSe₆ octahedron, angles 81 to 99°]", "Np": "6 Se at 2.95 Å [NpSe₆ octahedron, angles 86 to 94°]", "Pu": "6 Se (2 at 2.94 and 4 at 2.95 Å) [PuSe₆ octahedron, angles 86 to 94°]", "Se1": "1 Pu at 2.94 Å, 2 Np at 2.95 Å and 3 K at 3.30 Å", "Se2": "1 Np at 2.95 Å, 2 Pu at 2.95 Å and 3 K at 3.30 Å"}, "lowest_mixture_of_other_formulas": [{"formula": "KNpSe2", "space_group": "R-3m", "share_of_atoms": 0.5, "formation_energy_eV_per_atom": -1.807, "structure_is_from": "Alexandria"}, {"formula": "KPuSe2", "space_group": "R-3m", "share_of_atoms": 0.5, "formation_energy_eV_per_atom": -1.837, "structure_is_from": "Alexandria"}], "energy_above_that_mixture_meV_per_atom": -6}, "notes_on_the_results": {"notes": ["Through its 6 Se, Np shares edges with 2 Np and 4 Pu. Through its 6 Se, Pu shares edges with 4 Np and 2 Pu. That count leaves out K.", "The band gap is indirect, from Γ to the zone-boundary point k = (0, 0.5, 0.5). Both edges of the gap belong to the majority spin. The least direct gap within one spin lies at the zone-boundary point k = (0.5, 0.5, −0.5). r²SCAN puts the filled 5f levels of neptunium and plutonium too high and the empty ones too low, so the real gap may be much wider than r²SCAN's. Here k is in the reciprocal axes of the conventional cell.", "Spin–orbit coupling changes the gap by at most a third, and on average narrows the direct gaps by under a third of the least one, so the bands are taken not to be inverted by it."]}, "run_times": {"relaxation_and_ground_state": ["The learned potential PET-OMat, first guess at the structure, which DFT may not use (8 atoms): 10 s on 4 vCPUs (AMD EPYC).", "r²SCAN+rVV10 single point, 7 runs (8 atoms, spin-polarised): from 96 s (48 k-points, light settings) to 6.0 min (36 k-points) on 4 vCPUs (Intel Xeon), summing to 17 min.", "r²SCAN+rVV10 single point, 12 runs (spin-polarised): from 50 s (16 atoms, 24 k-points, light settings) to 22 min (16 atoms, 84 k-points) on 16 vCPUs, summing to 66 min.", "r²SCAN+rVV10 single point (32 atoms, 48 k-points, spin-polarised): 27 min on 32 vCPUs (AMD EPYC).", "r²SCAN+rVV10 relaxation, with its SCF unconverged (8 atoms, 80 k-points, spin-polarised): 1.8 min on 16 vCPUs (Intel Xeon).", "r²SCAN+rVV10 relaxation, 2 runs (spin-polarised): 7.5 min (16 atoms, 96 k-points, 5 steps) and 7.7 min (8 atoms, 80 k-points, 6 steps) on 16 vCPUs.", "r²SCAN+rVV10 relaxation (16 atoms, 84 k-points, spin-polarised, 4 steps): 7.6 min on 32 vCPUs (AMD EPYC).", "r²SCAN+rVV10 single point, with its SCF unconverged (32 atoms, 48 k-points, spin-polarised): 24 min on 16 vCPUs (Intel Xeon).", "r²SCAN+rVV10 single point with band energies, 2 runs (8 atoms, 192 k-points, spin-polarised): 5.5 min (bands at 25 k-points) and 7.3 min (bands at 145 k-points) on 16 vCPUs (Intel Xeon).", "r²SCAN+rVV10 single point with band energies (8 atoms, 54 k-points, bands at 15 k-points, spin-polarised): 10 min on 4 vCPUs (Intel Xeon).", "r²SCAN+rVV10+SOC single point with band energies, 2 runs (8 atoms, 54 k-points): 16 min (bands at 15 k-points) and 22 min (with a search for the band edges over many further k-points) on 16 vCPUs (Intel Xeon).", "Together these used 63 vCPU-hours."]}}